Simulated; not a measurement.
{"material": "amorphous Al₅₁B₃₂Zr₁₇ oxide", "family": "silicate glasses and oxynitrides", "design": {"base": "Al", "second": "Zr", "second_percent": 17, "third": "B", "third_percent": 32, "fourth": null, "fourth_percent": 0, "nitrogen": 0}, "nominal_atomic_percent": {"Al": 19.73, "B": 12.38, "O": 61.32, "Zr": 6.58}, "method": "One cell of this glass, which learned potentials quenched from the melt and DFT then relaxed. One cell's values scatter about the glass's. Springs kept the hot anions from pairing. So fast a quench leaves more disorder than a real glass has, and the composition may really crystallise or unmix. VASP then calculated the cells in r²SCAN+rVV10 at one k-point, without spin. A cell counts as relaxed if no force is over 0.15 eV/Å. A learned potential proposes how the ions follow a strain or a field, and directions in which it slides are pinned. That can leave one cell's modulus a fifth too high. The moduli are Voigt's averages, an upper bound. Neighbours are counted within 1.32 times the cation's usual distance to its three nearest anions, and their means are over the cations. The mean bond length averages each kind of bond's median. The formation energy is from the elements' crystals and molecules, whose runs had their own cutoff and k-meshes, with no correction. The electrons' responses are plain r²SCAN's. The spectrum is of independent electrons on a finer mesh, with the empty bands raised by HSE06's shift. Tauc's line is fitted where α is 30,000 to 200,000 per cm, and no gap is given where it ends well below the cells' lowest transitions. The index is at 633 nm, from ε∞ in a finite field, with that spectrum's dispersion.", "check_against_measurements": {"summary": "Against measurements on dense films and bulk glasses of oxides and oxynitrides, this method's mean error, and its root-mean-square error in a change, were: density 1% low and 5% (45 cases); Young's modulus 18% low and 21% (29 cases); index 1% high and 3% (34 cases); dielectric constant κ 3% low and 37% (76 cases); Tauc gap 13% low and 23% (31 cases, and 1 with no value). Over amorphous materials of all sorts, they were 1% high and 2% for 50 bond lengths, and 1% high and 13% for 53 coordination numbers. No formation energy or thermal conductivity was compared.", "properties": {"density": {"bar": "met", "least_change_taken_as_resolved": "12%"}, "Young's modulus": {"bar": "missed, with an error in a change of 21% (23% among films), against a bar of 11% and 64% for predicting no change", "least_change_taken_as_resolved": "26%"}, "refractive index": {"bar": "missed, with an error in a change of 4.1% among films, against a bar of 3.5% and 19% for predicting no change", "least_change_taken_as_resolved": "7%"}, "dielectric constant κ": {"bar": "missed, with an error in a change of 37% (45% among films), against a bar of 15% and 90% for predicting no change", "least_change_taken_as_resolved": "45%"}, "Tauc gap": {"bar": "missed, with an error in a change of 23%, against a bar of 9% and 39% for predicting no change", "least_change_taken_as_resolved": "26%"}, "mean bond length": {"bar": "missed, with an error in a change of 2.7% among films, against a bar of 2% and 22% for predicting no change", "least_change_taken_as_resolved": "4%"}, "mean coordination number": {"bar": "missed, with an error in a change of 13% (15% among films), against a bar of 10% and 69% for predicting no change", "least_change_taken_as_resolved": "17%"}}}, "atoms_in_the_cell": {"Al": 20, "B": 12, "O": 60, "Zr": 6}, "density_g_per_cm3": 3.563, "youngs_modulus_gpa": 162.15, "mean_coordination": 4.737, "mean_bond_length_angstrom": 1.816, "formation_energy_ev_per_atom": -3.069, "bulk_modulus_gpa": 117.265, "shear_modulus_gpa": 63.862, "failures": [], "structure_from_the_learned_potential": {"cubic_cell_side_angstrom": 10.091, "positions_angstrom": {"Al": [[0.827, 2.552, 0.823], [7.017, 3.311, 1.151], [8.899, 1.925, 5.63], [5.002, 8.043, 3.329], [0.822, 2.915, 4.009], [9.09, 3.576, 9.03], [0.197, 5.789, 9.987], [2.21, 4.286, 8.39], [1.815, 7.482, 1.297], [5.092, 0.435, 7.732], [7.379, 1.126, 8.943], [6.229, 3.682, 8.468], [2.831, 9.91, 0.291], [0.531, 8.893, 6.545], [5.44, 5.397, 1.452], [6.726, 0.497, 3.953], [2.088, 9.146, 3.768], [7.956, 4.134, 3.645], [7.232, 9.474, 1.082], [7.527, 4.935, 6.349]], "B": [[8.958, 7.355, 1.775], [2.743, 4.683, 0.791], [8.875, 1.58, 2.575], [0.843, 1.182, 8.844], [5.334, 7.86, 0.619], [10.045, 6.23, 7.547], [2.588, 6.678, 3.986], [5.142, 1.329, 1.012], [4.483, 0.489, 4.736], [7.92, 0.073, 6.748], [5.704, 5.598, 4.298], [5.61, 6.993, 6.561]], "O": [[7.907, 7.778, 1.053], [4.569, 6.776, 0.735], [0.891, 0.437, 7.721], [9.864, 4.44, 3.8], [2.398, 3.624, 10.058], [5.409, 9.382, 4.397], [8.227, 9.783, 9.641], [9.595, 1.622, 3.824], [9.628, 1.552, 1.451], [2.005, 5.809, 0.503], [6.717, 9.748, 7.516], [5.052, 6.333, 5.451], [0.598, 2.247, 5.761], [7.812, 2.609, 9.822], [5.458, 2.522, 1.607], [7.093, 5.442, 4.627], [9.211, 6.652, 8.721], [8.022, 3.401, 5.354], [0.051, 7.151, 1.047], [1.715, 6.599, 2.938], [3.048, 0.474, 4.278], [4.892, 4.336, 4.18], [3.365, 7.829, 3.988], [0.32, 2.444, 8.9], [8.409, 1.315, 7.359], [2.119, 9.104, 1.997], [7.038, 4.78, 2.119], [8.949, 7.09, 3.099], [5.457, 6.387, 3.12], [5.214, 1.515, 3.989], [2.895, 3.038, 7.352], [1.521, 0.951, 10.014], [5.624, 4.281, 6.902], [3.761, 9.928, 8.716], [9.769, 4.233, 0.482], [5.913, 4.421, 10.039], [2.725, 3.05, 4.763], [9.346, 5.894, 6.316], [2.345, 8.23, 9.82], [0.576, 5.009, 8.261], [1.748, 2.782, 2.426], [5.843, 1.943, 8.297], [8.852, 9.013, 6.917], [7.764, 0.197, 2.584], [5.523, 8.691, 1.749], [4.793, 7.896, 7.137], [4.419, 0.808, 6.142], [7.762, 0.474, 5.351], [7.899, 4.25, 7.959], [6.858, 6.712, 7.031], [3.728, 4.57, 1.744], [2.296, 5.875, 5.028], [3.153, 5.651, 7.729], [2.333, 9.216, 6.456], [6.121, 0.651, 0.353], [0.673, 8.528, 4.714], [0.925, 7.297, 7.297], [7.852, 2.616, 2.65], [3.862, 0.952, 1.271], [5.992, 8.191, 9.587]], "Zr": [[7.728, 8.077, 8.588], [3.792, 2.787, 2.978], [2.332, 1.333, 6.33], [3.843, 4.503, 6.009], [0.084, 6.358, 4.448], [2.968, 7.886, 7.889]]}}, "structure_relaxed_by_dft": {"cubic_cell_side_angstrom": 10.048, "positions_angstrom": {"Al": [[0.825, 2.526, 0.821], [7.004, 3.307, 1.153], [8.866, 1.916, 5.626], [4.97, 8.022, 3.325], [0.836, 2.905, 4.01], [9.061, 3.551, 8.983], [0.204, 5.753, 9.945], [2.214, 4.262, 8.358], [1.825, 7.439, 1.287], [5.063, 0.44, 7.701], [7.34, 1.116, 8.911], [6.198, 3.681, 8.434], [2.805, 9.862, 0.288], [0.519, 8.864, 6.521], [5.415, 5.39, 1.454], [6.707, 0.514, 3.938], [2.056, 9.136, 3.748], [7.929, 4.116, 3.641], [7.21, 9.432, 1.087], [7.486, 4.917, 6.329]], "B": [[8.915, 7.317, 1.748], [2.733, 4.644, 0.793], [8.845, 1.543, 2.575], [0.812, 1.145, 8.806], [5.282, 7.836, 0.616], [10.003, 6.185, 7.509], [2.579, 6.647, 3.964], [5.122, 1.325, 0.986], [4.472, 0.495, 4.714], [7.884, 0.061, 6.731], [5.686, 5.581, 4.277], [5.586, 6.996, 6.523]], "O": [[7.857, 7.722, 1.014], [4.494, 6.765, 0.763], [0.869, 0.374, 7.695], [9.827, 4.423, 3.784], [2.389, 3.58, 10.018], [5.39, 9.355, 4.384], [8.206, 9.74, 9.611], [9.576, 1.602, 3.828], [9.598, 1.512, 1.449], [1.996, 5.768, 0.493], [6.682, 9.717, 7.513], [5.023, 6.324, 5.421], [0.6, 2.241, 5.773], [7.779, 2.598, 9.786], [5.445, 2.517, 1.576], [7.074, 5.434, 4.61], [9.182, 6.614, 8.688], [7.983, 3.384, 5.344], [0.058, 7.123, 1.034], [1.709, 6.552, 2.914], [3.034, 0.498, 4.241], [4.882, 4.314, 4.156], [3.334, 7.816, 3.971], [0.32, 2.419, 8.832], [8.381, 1.307, 7.344], [2.11, 9.068, 1.981], [7.021, 4.771, 2.122], [8.894, 7.063, 3.075], [5.434, 6.371, 3.1], [5.206, 1.524, 3.964], [2.908, 3.028, 7.325], [1.493, 0.93, 9.977], [5.626, 4.277, 6.86], [3.709, 9.921, 8.662], [9.734, 4.192, 0.488], [5.896, 4.441, 9.995], [2.695, 3.049, 4.74], [9.289, 5.851, 6.288], [2.332, 8.186, 9.763], [0.576, 4.964, 8.214], [1.735, 2.77, 2.415], [5.807, 1.95, 8.266], [8.801, 8.953, 6.892], [7.756, 0.183, 2.583], [5.509, 8.664, 1.746], [4.781, 7.923, 7.081], [4.411, 0.831, 6.111], [7.729, 0.471, 5.338], [7.868, 4.24, 7.938], [6.826, 6.69, 7.003], [3.72, 4.542, 1.741], [2.292, 5.848, 5.017], [3.154, 5.634, 7.703], [2.33, 9.179, 6.387], [6.097, 0.63, 0.334], [0.648, 8.497, 4.687], [0.921, 7.256, 7.247], [7.818, 2.589, 2.655], [3.841, 0.946, 1.257], [5.931, 8.132, 9.526]], "Zr": [[7.698, 8.026, 8.575], [3.775, 2.763, 2.959], [2.33, 1.315, 6.318], [3.83, 4.488, 5.974], [0.07, 6.344, 4.436], [2.956, 7.851, 7.837]]}}, "run_times": ["melt and quench on the learned potential PET-MAD-S 1.6 (with VASP's single points, to correct its pressure), 6 runs (98 to 101 atoms): 5,111 to 5,796 s each on 4 vCPUs (AMD EPYC).", "r²SCAN+rVV10 relaxation in VASP, 6 runs (98 to 101 atoms): 185 to 480 s each on 16 vCPUs (AMD EPYC, Intel Xeon).", "r²SCAN response to a field in VASP, 4 runs (98 to 101 atoms): 895 to 1,397 s each on 16 vCPUs (AMD EPYC).", "r²SCAN+rVV10 force constants in VASP, 4 runs (98 to 101 atoms): 408 to 605 s each on 16 vCPUs (AMD EPYC).", "r²SCAN+rVV10 elastic constants in VASP, 6 runs (98 to 101 atoms): 699 to 1,304 s each on 16 vCPUs (AMD EPYC).", "HSE06 levels in VASP, 4 runs (98 to 101 atoms): 100 to 152 s each on 16 vCPUs (AMD EPYC, Intel Xeon).", "r²SCAN optical spectrum in VASP, 4 runs (98 to 101 atoms): 327 to 474 s each on 16 vCPUs (AMD EPYC, Intel Xeon)."]}